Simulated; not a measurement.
{"formula": "RbLiPtBr6", "space_group": "P312", "property": "band gap", "method": {"name": "HSE06, without phonons or spin–orbit coupling, but for the values that name the coupling", "program": "dft", "known_error": "In our tests on nine compounds of Pd, Pt or Ir without moments, none an oxide, fluoride or chloride, HSE06 missed the measured gap by 0.3 eV on average, either way."}, "notes": ["HSE06's band edges were sought on its k-mesh, at points where the ground state's bands lie at or near their edges, and where its own levels pointed to a narrower gap. So a place that symmetry doesn't fix is usually taken from those bands, and is only rough.", "The change that spin–orbit coupling makes to the gap is from HSE06 made self-consistent with it.", "Coordinates of k are in the reciprocal axes of the conventional cell."], "values": {"band_gap_eV": 2.8, "gap_type": "indirect, but nearly direct", "valence_top_at": "K", "conduction_bottom_at": "near k = (0.67, −0.33, 0.24)", "least_direct_gap_eV": 2.82, "least_direct_gap_at": "near k = (0.67, −0.33, 0.13)", "band_gap_with_spin_orbit_eV": 2.69, "least_direct_gap_with_spin_orbit_eV": 2.71}, "structure": {"cell": {"a": 6.658, "c": 7.603}, "sites": [["Rb", "1a", 0, 0, 0], ["Li", "1d", "1/3", "2/3", 0.5], ["Pt", "1f", "2/3", "1/3", 0.5], ["Br", "6l", 0.372, 0.021, 0.6894]], "relaxed_in": "r²SCAN+rVV10", "starting_structure": "a calculated one from the Alexandria database"}, "ground_state": {"method": "r²SCAN+rVV10", "program": "dft", "energy_above_hull_meV_per_atom": 83, "band_gap_eV": 1.92, "band_gap_with_spin_orbit_eV": 1.79, "magnetic_order": "none"}, "notes_on_the_results": {"notes": ["At their nearest, the two edges' k-points lie 0.20 Å⁻¹ apart."]}, "run_times": {"this_property": ["HSE06 single point with band energies, 2 runs (9 atoms): 16 s (3×3×3 k-mesh, bands at 2 k-points) and 31 s (48 k-points, bands at 6 k-points) on 16 vCPUs (Intel Xeon).", "HSE06+SOC single point with band energies (9 atoms, 3×3×3 k-mesh, bands at 2 k-points): 2.9 min on 16 vCPUs (Intel Xeon).", "Together these used 58 vCPU-minutes."]}}